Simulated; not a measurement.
{"formula": "ZnIn2SnO6", "space_group": "R3", "property": "surface energy and band edges", "of": {"face": "(0 1 -1 2)", "terminations": ["2 O, with Zn at 0.26 Å beneath it as cut", "2 O, with 2 In at 0.35 Å beneath it as cut"]}, "method": {"name": "r²SCAN on a slab", "program": "dft"}, "notes": ["The cut breaks 6.5 In–O (2.12 to 2.13 Å), 3.2 Sn–O (2.04 Å) and 3.2 Zn–O (2.03 Å) bonds per nm², for the two new faces together.", "The slab's two sides differ, so its energy and stress are their means, and any pair of numbers is in the order of the terminations.", "The slab is bare and stoichiometric. A learned potential (PET-OMat) chose its cut.", "The values leave out spin–orbit coupling.", "The remaining notes are on the crystal's structure and ground state.", "The gap of an oxide of Zn, Cd, In or tetravalent Sn in r²SCAN is often half the real one."], "caution": "Some of these results are doubtful; see the notes after them.", "values": {"mean_surface_energy_J_per_m2": null, "ionisation_energy_eV": null, "electron_affinity_eV": null}, "structure": {"cell": {"a": 5.398, "c": 14.326}, "sites": [["Zn", "3a", 0, 0, 0], ["In", "3a", 0, 0, 0.2199], ["In", "3a", 0, 0, 0.7235], ["Sn", "3a", 0, 0, 0.5121], ["O", "9b", 0.012, 0.7118, 0.6112], ["O", "9b", 0.0198, 0.3137, 0.1135]], "relaxed_in": "r²SCAN", "starting_structure": "a calculated one from the Alexandria database", "slab": {"atoms": 50, "thickness_A": 19.6, "surface_cell": {"a": 5.4, "b": 5.7, "gamma": 90.0}}}, "ground_state": {"method": "r²SCAN", "program": "dft", "energy_above_hull_meV_per_atom": 40, "magnetic_order": "none"}, "notes_on_the_results": {"notes": ["As cut, the slab has an electric field inside, from a polar cut or from charge that passes between its sides, and it wasn't relaxed. Another termination of this face needn't have one. Such a field tilts a slab's levels, and makes its energy depend on its thickness. So its figures are unreliable, and none is given as a value."], "on_the_method": {"known_error": "None applies, since it gives no value."}}, "run_times": {"this_property": ["The learned potential PET-OMat, first guess at the structure, which DFT may not use (10 atoms): 8 s on 4 vCPUs (AMD EPYC).", "The learned potential PET-OMat, screening and relaxations of candidate slabs, 6 runs (at most 128 atoms): from 1.8 min (1 face) to 5.2 min (14 faces) on 16 vCPUs, summing to 17 min.", "r²SCAN single point, 15 runs: from 13 s (50 atoms, 16 k-points, cell with vacuum) to 4.8 min (90 atoms, 55 k-points, cell with vacuum) on 16 vCPUs (AMD EPYC), summing to 17 min.", "r²SCAN single point, 5 runs: from 12 s (10 atoms, 96 k-points) to 38 s (40 atoms, 6 k-points, cell with vacuum) on 4 vCPUs (AMD EPYC), summing to 89 s.", "r²SCAN single point, 3 runs (10 atoms): from 9 s (112 k-points) to 78 s (1,694 k-points) on 4 vCPUs (AMD EPYC), summing to 96 s.", "r²SCAN relaxation in a fixed cell, 2 runs (9 k-points, cell with vacuum): 22 s (40 atoms, 5 steps) and 39 s (60 atoms, 6 steps) on 16 vCPUs (AMD EPYC).", "r²SCAN single point with band energies (60 atoms, 12 k-points, bands at 29 k-points, cell with vacuum): 71 s on 16 vCPUs (AMD EPYC).", "r²SCAN single point with band energies, 2 runs (10 atoms, bands at 1 k-point): 6 s (4×4×4 k-mesh) and 7 s (98 k-points) on 4 vCPUs (AMD EPYC).", "HSE06 single point with band energies (10 atoms, 98 k-points, bands at 2 k-points): 14 s on 16 vCPUs (AMD EPYC).", "HSE06 single point (40 atoms, 6 k-points, cell with vacuum): 59 s on 16 vCPUs (AMD EPYC).", "Together these used 10 vCPU-hours.", "These runs were for 6 cuts of its faces together."]}}